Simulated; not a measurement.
{"subject": "Diffusion of one Ta adatom on monolayer 1T-HfSe₂", "series": ["Adatoms on monolayer 1T-HfSe₂, in which the adatom changes", "Ta adatoms on free-standing monolayers, in which the monolayer changes"], "substrate": "The cell has Hf₁₆Se₃₂ and one adatom, in 15.02 × 15.02 Å at 60°, and is 18.6 Å high. The sheet is free-standing, with no atom held, and its unstrained r²SCAN+rVV10 lattice constant is 3.755 Å. The clean slab was relaxed in each semilocal method, also from one random shake, which found nothing lower by over 0.02 eV.", "method": {"r²SCAN+rVV10": "Plane-wave PAW in our DFT code, with a cutoff of 450 eV (the middle of a smooth one), 2 × 2 k-points centred on Γ, Gaussian smearing of 0.01 eV extrapolated to zero, and a dipole correction. Spin is collinear, with a free moment. Each site and saddle is converged to 0.03 eV/Å on DFT's own forces, and each saddle's DFT curvature along its path is negative or nearly zero, unless a doubt says otherwise. Forces had an SCF tolerance of 1e-6 eV an atom, which is looser than the default. Each energy had the default, and the program's search for lower electronic states.", "rev-vdW-DF2": "Converged in the same way at its own lattice constant (-0.1%), with a cutoff of 420 eV. Its points began at r²SCAN+rVV10's, and it had no search of its own for other sites or paths.", "PBEsol": "Converged in the same way at its own lattice constant (-1.2%), with a cutoff of 420 eV. r²SCAN+rVV10's points didn't give its barriers, so it had a search of its own, from those paths.", "HSE06+D3(BJ)": "Single points on r²SCAN+rVV10's structures, at 420 eV, with the search for lower electronic states. D3 has its published weights, under which its coefficients can jump along a path, so the barriers are HSE06's without it. Only each route's highest saddle was repeated.", "search": "The learned potential PET-MAD-S v1.6.0 and then PET-OMAD-S v1.0.0, corrected to this case's 30 r²SCAN+rVV10 points, proposed the structures. From 8 unlike places it found 2 sites and traced 2 paths between sites. Exchange with the surface's atoms isn't covered. Every energy here is DFT's, but which sites a saddle joins, and the stability of each point in other directions, rest on that corrected potential.", "left_out": "The energies have no zero-point or thermal part, and no spin–orbit coupling. The cell is neutral, and the surface has no defects but those named."}, "known_errors": ["Against 87 measured barriers on flat faces, mostly of metals, r²SCAN+rVV10's median error is 26% (0.08 eV), more often too high than too low, which misses our mark of 20%. Between cases that share an adatom or a substrate and differ by over 0.1 eV, it has the right order in 169 of 186 pairs, with a mean error of 47% of the mean difference. The measurements have errors too, and those of different laboratories sometimes differ severalfold. Only 9 of them aren't on metals (Ge(001), Si(001), TiO2(110), graphene), and there the median error is 31% (0.09 eV), or 26% in PBEsol.", "Against 26 measured adsorption energies of metal atoms, nearly all on metals, r²SCAN+rVV10's median error is 26% (0.53 eV; always guessing the measured median gives 15%), and it binds too strongly in 21. That misses our mark of 10%.", "A harder search from other starts, begun on another potential, was made for 10 random cases of this sort. It changed 1 of 8 barriers by over 0.03 eV (+0.03 eV), and 1 more had a value in only one of the searches. Rearranged structures are only met by chance, and it met one over 0.1 eV below the usual search's lowest in none of those cases. In one its lowest site was 0.4 eV (15%) higher.", "In 5 random cases on sheets, a wider cell changed barriers by a mean of 0.01 eV (2% of their mean size) and at most 0.02 eV, and adsorption energies by a mean of 0.03 eV (1% of their mean size) and at most 0.08 eV. In 1 case the larger cell gave no barrier."], "meanings": "An adsorption energy is from the clean slab and the free atom, and is negative where the atom binds. A barrier for hopping is the highest saddle on the lowest route that was found from the adatom's lowest site to a copy of it, less that site's energy. A structure counts as rearranged, and not as a site, if an atom of the slab has left its place, or if the adatom lies over 2 Å below where it would touch the slab from above (by covalent radii).", "doubts": ["Some of these results are doubtful; see the notes after them."], "energies_eV": {"barrier for hopping, in the easiest direction": {"r²SCAN+rVV10": 0.816, "rev-vdW-DF2": 0.77, "PBEsol": 0.834, "HSE06": 0.781}, "adsorption energy": {"r²SCAN+rVV10": -4.837, "rev-vdW-DF2": -5.143, "PBEsol": -6.004, "HSE06+D3(BJ)": -4.869}}, "agreement_between_methods": ["The barrier for hopping spans 0.064 eV among these 4 methods, or 8% of their mean size.", "The adsorption energy spans 1.167 eV among these 4 methods, or 22% of their mean size.", "They agree on the sign of each energy that more than one of them gives."], "second_code": "r²SCAN+rVV10 single points in VASP, on our DFT code's structures in that functional, at 600 eV and with its own PAW datasets, put the barrier for hopping in the easiest direction at 0.828 eV. That is +0.012 eV (+1%) from our DFT code's, and VASP's largest force on a free atom is 0.03 eV/Å.", "rates_per_second": {"about": "At 25, 100, 250 and 400 °C, for crossing one copy of that saddle from the site that its barrier counts from, by transition-state theory with no tunnelling or recrossing. The prefactors haven't been checked against measurements, and an error of 0.1 eV in a barrier changes a rate 49-fold at 25 °C and 5.6-fold at 400 °C.", "hopping, in the easiest direction": {"prefactor": "6.2e12, 7.8e12, 1.1e13, 1.4e13 (assumed to be kT/h, so these rates may be tenfold off or more)", "r²SCAN+rVV10": "1.0e-1, 7.4e1, 1.5e5, 1.1e7", "rev-vdW-DF2": "6.0e-1, 3.1e2, 4.2e5, 2.4e7", "PBEsol": "5.0e-2, 4.2e1, 1.0e5, 8.0e6", "HSE06": "3.9e-1, 2.2e2, 3.3e5, 2.0e7", "fastest_over_slowest": "12, 7.3, 4.1, 3"}}, "routes_in_r²SCAN+rVV10": {"barrier for hopping, in the easiest direction": "Routes of this height span the whole plane. On the corrected potential one of them has 2 moves, of 2.2 and 2.2 Å, and advances by (3.8, 0.0) Å."}, "sites_and_saddles_in_r²SCAN+rVV10": {"lowest site": {"place": "the site above a chalcogen of the lower plane", "nearest_neighbours_A": "3 Se at 2.45, 2 Hf at 2.99, 1 Hf at 3.04", "height_over_the_clean_slab's_outermost_atom_A": 0.7, "most_displaced_atom_of_the_slab": "Se, by 0.28 Å", "adatom's_Bader_charge_e": 0.86, "adatom's_Hirshfeld_moment_muB": 0.52, "cell's_moment_muB": 1.0, "highest_filled_and_lowest_empty_level_at_the_sampled_k_points_from_the_vacuum_eV": {"HSE06+D3(BJ)": [-5.01, -4.7]}, "atoms_around_the_adatom_A": "Ta 0.00 0.00 0.00; Se 0.00 2.39 -0.55; Se -2.06 -1.22 -0.54; Se 2.06 -1.21 -0.55; Hf -1.77 1.01 -2.18; Hf 1.78 1.01 -2.18; Hf 0.00 -2.08 -2.21; Se 0.00 -0.01 -3.91"}, "saddle of the hop": {"energy_over_the_lowest_site_eV": 0.816, "nearest_neighbours_A": "1 Se at 2.41, 1 Se at 2.52, 1 Hf at 2.71, 1 Se at 2.79, 1 Hf at 2.92", "height_over_the_clean_slab's_outermost_atom_A": 0.14, "most_displaced_atom_of_the_slab": "Se, by 1.17 Å, with its neighbours 1 Ta at 2.41, 1 Hf at 2.71 Å", "adatom's_Bader_charge_e": 0.81, "adatom's_Hirshfeld_moment_muB": 0.28, "cell's_moment_muB": 1.0, "highest_filled_and_lowest_empty_level_at_the_sampled_k_points_from_the_vacuum_eV": {"r²SCAN+rVV10": [-5.16, -4.82], "HSE06+D3(BJ)": [-5.26, -4.64]}, "adatom's_rough_share_of_the_motion_along_the_path": 0.43, "atoms_around_the_adatom_A": "Ta 0.00 0.00 0.00; Se 0.92 -2.12 0.68; Se -1.28 2.15 -0.32; Hf 0.71 0.77 -2.50; Se 2.21 1.66 -0.34; Hf -0.97 -2.22 -1.64; Se -2.75 -1.06 -0.02; Hf -3.00 0.92 -1.92; Hf 2.55 -2.34 -1.47; Se -1.36 -0.32 -3.64"}, "other site 1": {"energy_over_the_lowest_site_eV": 0.696, "place": "the site above Hf", "nearest_neighbours_A": "3 Se at 2.46, 1 Hf at 2.62", "height_over_the_clean_slab's_outermost_atom_A": 0.89, "most_displaced_atom_of_the_slab": "Se, by 0.19 Å", "adatom's_Bader_charge_e": 1.03, "adatom's_Hirshfeld_moment_muB": 0.81, "cell's_moment_muB": 1.0, "atoms_around_the_adatom_A": "Ta 0.00 0.00 0.00; Se 2.02 1.17 -0.80; Se -2.02 1.16 -0.80; Se 0.00 -2.33 -0.80; Hf 0.00 0.00 -2.62; Se 0.00 4.33 -0.88; Se -3.75 -2.16 -0.88; Se 3.75 -2.16 -0.88"}}, "in_the_other_searches": {"PBEsol": {"lowest site": {"place": "the site above a chalcogen of the lower plane", "nearest_neighbours_A": "3 Se at 2.43, 2 Hf at 3.01, 1 Hf at 3.04", "size_of_the_adatom's_moment_muB": 0.22}, "saddle of the easiest hop": {"nearest_neighbours_A": "1 Se at 2.41, 1 Se at 2.46, 1 Se at 2.47, 1 Hf at 2.69", "size_of_the_adatom's_moment_muB": 0.1}}}, "clean_surface": {"band_edges_on_a_Γ_centred_3x3_mesh_from_the_vacuum_eV": {"r²SCAN+rVV10": [-5.9, -4.94], "HSE06+D3(BJ)": [-6.1, -4.78]}, "the_same_at_the_k_points_of_the_adatom's_runs,_which_can_miss_the_edges": {"r²SCAN+rVV10": [-5.9, -4.95], "HSE06+D3(BJ)": [-6.1, -4.78]}}, "free_atom": {"moment_muB": {"r²SCAN+rVV10": 3.0, "rev-vdW-DF2": 3.0, "PBEsol": 3.0, "HSE06+D3(BJ)": 3.0}}, "notes_on_the_results": {"doubts": ["In r²SCAN+rVV10 the lowest site and other site 1 have partly filled or nearly touching levels, so the energy and moment there may depend on the cell and the k-mesh, and no polaron was sought."]}, "run_times": ["r²SCAN+rVV10 scan of a sheet's lattice constant in our DFT code (3 atoms): 20 s on 8 vCPUs (AMD EPYC).", "r²SCAN+rVV10 relaxation of a clean slab in our DFT code (48 atoms): 264 s on 16 vCPUs (AMD EPYC).", "search for sites and paths on the learned potential PET-MAD-S v1.6.0 (49 atoms): 65 s on 8 vCPUs (Intel Xeon).", "r²SCAN+rVV10 single points that steer the search in our DFT code, 4 runs (49 atoms): 17 to 26 s each on one H100.", "search for sites and paths on the learned potential PET-OMAD-S v1.0.0, corrected to the DFT points so far, 7 runs (49 atoms): 88 to 330 s each on 8 vCPUs (AMD EPYC, Intel Xeon).", "r²SCAN+rVV10 points that settle a minimum, and its search for lower states, in our DFT code, 2 runs (49 atoms): 36 to 43 s each on one H100.", "r²SCAN+rVV10 points that settle a saddle, and its search for lower states, in our DFT code, 2 runs (49 atoms): 59 to 165 s each on one H100.", "r²SCAN+rVV10 single point of a clean slab, with the search for lower states, in our DFT code (48 atoms): 236 s on 16 vCPUs (AMD EPYC).", "r²SCAN+rVV10 states of a free atom in our DFT code (1 atoms): 49 s on 8 vCPUs (AMD EPYC).", "r²SCAN+rVV10 single point of a clean slab, for its band edges, in our DFT code (48 atoms): 9 s on one H200.", "rev-vdW-DF2 scan of a sheet's lattice constant in our DFT code (3 atoms): 25 s on 8 vCPUs (AMD EPYC).", "rev-vdW-DF2 relaxation of a clean slab in our DFT code, 2 runs (48 atoms): 17 to 152 s each on 16 vCPUs (AMD EPYC).", "rev-vdW-DF2 single point of a clean slab, with the search for lower states, in our DFT code (48 atoms): 123 s on 16 vCPUs (AMD EPYC).", "rev-vdW-DF2 states of a free atom in our DFT code (1 atoms): 31 s on 8 vCPUs (AMD EPYC).", "rev-vdW-DF2 points that settle a minimum, and its search for lower states, in our DFT code (49 atoms): 29 s on one H100.", "rev-vdW-DF2 points that settle a saddle, and its search for lower states, in our DFT code, 2 runs (49 atoms): 74 to 96 s each on one H100.", "PBEsol scan of a sheet's lattice constant in our DFT code (3 atoms): 18 s on 8 vCPUs (AMD EPYC).", "PBEsol relaxation of a clean slab in our DFT code, 2 runs (48 atoms): 10 to 121 s each on 16 vCPUs (AMD EPYC).", "PBEsol single point of a clean slab, with the search for lower states, in our DFT code (48 atoms): 105 s on 16 vCPUs (AMD EPYC).", "PBEsol states of a free atom in our DFT code (1 atoms): 16 s on 8 vCPUs (AMD EPYC).", "PBEsol points that settle a minimum, and its search for lower states, in our DFT code, 2 runs (49 atoms): 34 to 40 s each on one H100.", "PBEsol points that settle a saddle, and its search for lower states, in our DFT code, 2 runs (49 atoms): 40 to 47 s each on one H100.", "PBEsol single points that steer the search in our DFT code, 2 runs (49 atoms): 12 to 25 s each on one H100.", "HSE06+D3(BJ) single point of a clean slab, with the search for lower states, in our DFT code (48 atoms): 45 s on one H200.", "HSE06+D3(BJ) states of a free atom in our DFT code (1 atoms): 51 s on 8 vCPUs (AMD EPYC).", "HSE06+D3(BJ) single point of a clean slab, for its band edges, in our DFT code (48 atoms): 15 s on one H200.", "HSE06+D3(BJ) single points, with the search for lower states, in our DFT code (49 atoms): 145 s on one H100."]}